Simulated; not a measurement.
{"formula": "SrCu2Al", "space_group": "R3m", "property": "Bader charges", "method": {"name": "r²SCAN, with Bader's analysis of the density", "program": "our DFT code", "known_error": "In our tests on over 100 crystals, our DFT code's and VASP's mean charges of an element differed by 0.01 e in the median, and by about 0.3 e at most, in perchlorates, where our DFT code's match a calculation with all the electrons."}, "notes": ["Sites are numbered by element in the order of the structure's list, and are given only where an element's atoms differ by 0.05 e or more.", "A Bader charge is not an oxidation state: in a salt it's usually smaller, and in an alloy it also counts how the atoms share the space.", "Our own script averages the atoms' charges, and gives any maximum of the density on a bond between two like atoms of a non-metal or metalloid to those atoms.", "Electrons between the atoms, as in an electride, count as an atom's unless the density has a maximum there."], "values": {"mean_charges_e": {"Sr": 1.34, "Cu": -1.03, "Al": 0.72}, "charges_of_unlike_sites_e": {"Cu1": -0.97, "Cu2": -1.09}, "mean_basin_volumes_Å3": {"Sr": 22.4, "Cu": 22.8, "Al": 18.3}}, "structure": {"cell": {"a": 4.235, "c": 16.673}, "sites": [["Sr", "3a", 0, 0, 0], ["Cu", "3a", 0, 0, 0.1882], ["Cu", "3a", 0, 0, 0.5071], ["Al", "3a", 0, 0, 0.8117]], "relaxed_in": "r²SCAN", "starting_structure": "a calculated one from the Alexandria database"}, "ground_state": {"method": "r²SCAN", "program": "our DFT code", "energy_above_hull_meV_per_atom": 79, "magnetic_order": "none"}, "notes_on_the_results": {"notes": ["The remaining notes are on the crystal's structure and ground state.", "The crystal's relaxation began in space group Cm with 4 atoms in the primitive cell, and ended within 0.03 Å of the higher symmetry of space group R3m.", "The crystal lies 79 meV per atom above another structure of this formula, one built by analogy with a form of SrCu₂Ga, in space group R-3m."]}, "run_times": {"this_property": ["Our DFT code, r²SCAN single point with Bader charges (4 atoms, 2,560 k-points): 12 s on 16 vCPUs (AMD EPYC)."]}}